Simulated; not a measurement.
{"formula": "Y3Pt", "space_group": "Pnma", "property": "orbital make-up of the electronic states", "method": {"name": "r²SCAN, with Löwdin's projections of the states", "program": "our DFT code", "known_error": "In our tests on 61 crystals, our DFT code and VASP agreed within 0.05 eV on a centre and 1 point on a share nine times in ten, but another choice of orbitals often changes a share by 10 to 60% of itself, and typically moves a centre by 0.1 eV, or by 0.3 for an early metal's d and 0.7 for a metal's p."}, "notes": ["Our DFT code projects the states on free atoms' orbitals, made orthogonal by Löwdin's method, and our own script averages over energy, so counts and shares are approximate.", "A shell's centre is the mean energy of the middle 80% of its filled states, over all its element's atoms, and its marks are the means around their 10% and 90% points. Its count includes its share of the bonds, so a formally empty shell has one too.", "Energies are from the Fermi level, and states are counted down to −12 eV, or −17 for Y 4d. A shell may have gaps between its marks, so its centre is a mean and needn't be a level. Weight in a distant band can pull a mark far out, and the centre too.", "Densities of states are of both spins, and are converged to about 5%, except beside narrow peaks and in dips. Those at the Fermi level are averaged over about 0.1 eV, so beside a steep edge they take in its tail.", "The rest of the states lies in shells that aren't named, such as most elements' outer s, or in no orbital, as between the atoms. Most metals' empty p shells aren't projected on, so their neighbours' counts and shares take in part of that weight.", "The d shell of Y is wide enough to take in part of the neighbours' states, so its weight in the filled states and at the Fermi level can be too high.", "These states are calculated without spin–orbit coupling, which would split Pt 5d."], "caution": "The crystal's structure or ground state is in some doubt; see the notes after the results.", "values": {"filled_shells": {"Y 4d": {"electrons_per_atom": 2.0, "centre_eV": -1.55, "lower_mark_eV": -4.1, "upper_mark_eV": -0.2}, "Pt 5d": {"electrons_per_atom": 8.9, "centre_eV": -3.77, "lower_mark_eV": -4.1, "upper_mark_eV": -3.3}}, "states_at_the_fermi_level_per_eV_per_atom": 0.97, "mean_states_per_eV_per_atom_in_ranges_from_the_fermi_level": {"−1.5 to 0 eV": 0.77, "−0.3 to 0 eV": 1.11, "0 to 0.3 eV": 0.86, "0 to 1.5 eV": 1.11}, "shares_at_the_fermi_level_percent": {"Y 4d": 78, "Pt 5d": 3, "the rest": 18}, "states_at_the_fermi_level_per_eV_per_atom_of_its_element": {"Y 4d": 1.01, "Pt 5d": 0.13}}, "structure": {"cell": {"a": 7.088, "b": 9.77, "c": 6.479}, "sites": [["Y", "4c", 0.03, 0.25, 0.1381], ["Y", "8d", 0.1729, 0.064, 0.6799], ["Pt", "4c", 0.3825, 0.25, 0.9466]], "relaxed_in": "r²SCAN", "starting_structure": "a calculated one from the Materials Project"}, "ground_state": {"method": "r²SCAN", "program": "our DFT code", "energy_above_hull_meV_per_atom": 0, "magnetic_order": "ferromagnetic"}, "notes_on_the_results": {"notes": ["Within 1.5 eV of the Fermi level the density of states, per eV and atom and averaged over about 0.1 eV, is highest (1.55) at +1.30 eV. Within 1.5 eV of the Fermi level it is lowest (0.35) at −1.30 eV.", "The remaining notes are on the crystal's structure and ground state.", "DFT often gives a metal weak moments that the real one lacks, so this one's may not be real."]}, "run_times": {"this_property": ["Our DFT code, r²SCAN single point with density of states (16 atoms, 120 k-points, 700-point k-mesh for the density of states, spin-polarised): 2.0 min on 16 vCPUs (AMD EPYC)."]}}